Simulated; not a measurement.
{"material": "amorphous B₀.₈Nb₀.₂O₁.₇ on Si", "family": "amorphous insulators on silicon, germanium and other cubic channels", "design": {"channel": "Si", "host": "B", "guest": "Nb", "share": 0.2, "nitrogen": 0}, "what": "band alignment of amorphous B₀.₈Nb₀.₂O₁.₇ and Si(001), as the mean of 10 stacks", "method": "A stack is periodic, with two abrupt interfaces on Si(001), and has no native oxide, interlayer, hydrogen or fixed charge. The insulator has just enough extra anions to take the electrons of the faces' cut bonds. The insulator was melted and quenched between the faces by the learned potential PET-MAD, with every mass set to 25 u, under restraints that keep the channel whole, its back bonds free of anions, the anions apart and the film unpolarised. Then r²SCAN relaxed it for up to about eight steps at one k-point, with the channel's inner planes held, and lined up the two sides by the potentials at their atoms. The insulator's edges are medians over 6 cells of the glass alone, which PET-MAD quenched and r²SCAN relaxed. They are from PBE0 with 1/ε∞ of exact exchange, in one snapshot of PET-MAD's zero-point and 300 K vibrations. The channel's edges are HSE06's at r²SCAN's lattice, with the valence edge raised as spin–orbit coupling raises r²SCAN's. The code is our DFT code, but for the channel's lattice and spin–orbit shift and the glass's ε∞, which are VASP's. The optical permittivity is from r²SCAN in VASP.", "check_against_measurements": {"summary": "This method failed its check, against internal photoemission from one group on 12 channels and photoemission from seven groups on silicon. Between channels, a change in the insulator's conduction edge over the channel's valence edge was 0.68 eV off (root mean square), where 0.5 was allowed and predicting no change gives 0.70. A change of insulator was 0.69 eV off for electrons, against 0.64, and 0.87 for holes, against 0.92. Without silica, both were about twice as far off as predicting no change. Against internal photoemission, the conduction edges of insulators other than silica lay 0.5 eV too low on silicon, on average, and 0.5 eV too high on germanium. Barriers for holes were 0.7 eV too high on average, and Al₂O₃'s and HfO₂'s on silicon 0.9 to 2.3 eV too high. Nine of the alloy channels weren't compared, SiGe among them. The channel's gap, which the barrier for electrons subtracts, is unchecked, as are the density, the permittivity and the bonds.", "properties": {}}, "caveats": ["The potential feels no long-range field, and it sets where the ions near the interface end up, and so the interface's dipole. Melting eight pairs again in r²SCAN moved their mean barriers by up to 0.7 eV, and the standard errors leave that out.", "A stack has a gap if r²SCAN gives it over 0.3 eV at its one k-point. The others are averaged in, and the mean is unsound if they are the majority.", "By our own rule, a cell is partly crystallised if its cations' strongest Bragg peak is over half a perfect crystal's. Glassy ones have 0.15 to 0.4 of it, and some lie between.", "The hybrid's gaps of these glasses can miss those of real films by about 2 eV either way. Silica's is 9.9 eV against a measured 8.9 (Afanas'ev and Stesmans, 2000)."], "percent_of_stacks_with_a_gap": 30.0, "channel_gap_ev": 1.117, "values": {"electron_barrier_ev": null, "hole_barrier_ev": null, "insulator_gap_ev": 7.408, "density_g_cm3": 2.167, "optical_permittivity": 2.391}, "standard_errors_of_sampling": {"electron_barrier_ev": 0.159, "hole_barrier_ev": 0.163, "insulator_gap_ev": 0.182, "density_g_cm3": 0.062, "optical_permittivity": 0.044}, "standard_deviation_between_stacks_ev": 0.294, "with_the_glass_edges_from": {"r2scan": {"electron_barrier_ev": null, "hole_barrier_ev": null}, "hse06": {"electron_barrier_ev": null, "hole_barrier_ev": null}, "dielectric_dependent_pbe0_at_rest": {"electron_barrier_ev": null, "hole_barrier_ev": null}}, "partly_crystallised_but_counted_with_the_rest": {"stacks": "0 of 10", "cells_of_the_glass": "0 of 6"}, "definitions": "The barrier for holes is the channel's valence edge less the insulator's, and that for electrons is the insulator's conduction edge less the channel's. By our own rule, the glass's valence edge passes over one filled level for every 20 anions, which in oxides usually puts it 0.2 to 0.7 eV under the highest, and with nitrogen can put it further. Its conduction edge passes over up to as many empty levels that are spread over fewer than ten atoms.", "notes_on_the_results": {"why_null": "Most of this design's stacks have no gap, so charge can cross their interfaces and pin the line-up. The mean barriers are left null, as are those of each stack with no gap."}, "run_times": ["r²SCAN and HSE06 on the channel's crystal in our DFT code (8 atoms): 26 s on 16 vCPUs (Intel Xeon).", "melt, quench and vibrations of the glass with PET-MAD, 6 runs (119 atoms): 2,079 to 3,097 s each on 4 vCPUs (AMD EPYC, Intel Xeon).", "r²SCAN relaxation of the glass in our DFT code, 6 runs (119 atoms): 499 to 1,182 s each on 16 vCPUs (AMD EPYC, Intel Xeon).", "levels of the glass in our DFT code, once with HSE06 and twice with dielectric-dependent PBE0, 6 runs (119 atoms): 272 to 757 s each on 16 vCPUs (AMD EPYC, Intel Xeon).", "melt and quench of the insulator on the channel with PET-MAD, 10 runs (239 atoms): 668 to 5,794 s each on 16 vCPUs (AMD EPYC, Intel Xeon).", "r²SCAN relaxation of the stack in our DFT code, 10 runs (239 atoms): 198 to 500 s each on 16 vCPUs (AMD EPYC, Intel Xeon)."]}